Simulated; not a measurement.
{"formula": "Ti2AlN", "space_group": "P6_3/mmc", "property": "the elastic constants, and the bulk, shear and Young's moduli", "method": {"name": "small strains, starting from the crystal as relaxed in rVV10", "program": "VASP 6.6.1", "run_in": "rVV10", "as_run": ["VASP strained the relaxed crystal, in rVV10."], "in_general": "The cell is strained slightly along each independent direction, its atoms are relaxed, and the elastic constants are read from the stresses, in the ground state's own method and magnetic order. The moduli are Hill's means for a dense polycrystal at 0 K. They say how a perfect crystal gives at first, and nothing of when it yields or breaks. Our DFT code, VASP or ABINIT gives the forces and stresses, and our own scripts fit the constants to them. Outside our DFT code they also relax the atoms, and they correct VASP's stress for its cutoff."}, "notes": ["VASP strained the relaxed crystal, in rVV10."], "structure": {"cell": {"a": 3.002, "c": 13.663}, "sites": [["Ti", "4f", "1/3", "2/3", 0.5863], ["Al", "2c", "1/3", "2/3", 0.25], ["N", "2a", 0, 0, 0]], "relaxed_in": "rVV10", "starting_structure": "a calculated one from the Materials Project"}, "values": {"bulk_modulus_in_GPa": 156, "shear_modulus_in_GPa": 118, "Young's_modulus_in_GPa": 283}, "notes_on_the_results": {"notes": ["Elastic constants in GPa (atoms relaxed under strains of about 2%, x along a and y in the plane of a and b): C₁₁ = 308, C₁₂ = 68.1, C₁₃ = 90.6, C₃₃ = 290, C₄₄ = 127.", "A polycrystal, by Hill's mean: bulk modulus 156 GPa, shear modulus 118 GPa, Young's modulus 283 GPa, Poisson's ratio 0.20."]}, "run_times": {"this_calculation": ["The learned potential PET-OMat, finite-difference Hessian to precondition DFT's relaxation, 4 runs (8 atoms): 10 to 12 s each on 4 vCPUs (AMD EPYC), summing to 43 s.", "VASP, rVV10 relaxation in a fixed cell for the elastic constants, 4 runs (8 atoms, 2,420 k-points, 3 steps): 4.2 to 26 min each on 16 vCPUs (AMD EPYC), summing to 52 min.", "Together these used 14 vCPU-hours."]}}